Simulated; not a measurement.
{"formula": "HfMnGe", "space_group": "Pnma", "property": "relaxed structure and formation energy", "method": {"name": "r²SCAN", "program": "dft", "known_error": "On magnetic metals in our tests, it missed measured formation enthalpies by 0.08 eV per atom and volumes by 2% on average. Its competing phases and elements may have used any of our builds. Put on one zero, their energies agreed within 0.13 meV per atom in nine of ten, but about one magnetic run in fifty ended in another state."}, "notes": ["A learned potential took the relaxation's first steps, and DFT finished it. No distortion of lower symmetry was looked for, except any that an order of spins or orbitals brings, so the crystal may be unstable against one.", "The values with spin–orbit coupling rest on a further run, with no atom moved and the spins started along c. All the others leave it out.", "The hull is built from a list of measured and predicted phases of these elements, in the same method. Most of those were relaxed by a learned potential and then loosely by DFT, which in a few left the potential's cell as it was.", "In our tests the cohesive energies of 22 transition metals missed by 0.4 eV per atom on average, and a compound carries its elements' errors in proportion.", "The states at the Fermi level are averaged over about 0.1 eV.", "The formation energy is relative to hcp Hf, antiferromagnetic δ-Mn (lower in r²SCAN than its usual form) and diamond Ge.", "r²SCAN can give a metal moments that are too large, or that the real one lacks, and can choose the wrong order.", "r²SCAN's large moments on Mn made several metals' volumes over 5% too large in our tests."], "caution": "Some of these results are doubtful; see the notes after them.", "structure": {"cell": {"a": 6.55, "b": 3.872, "c": 7.801}, "sites": [["Hf", "4c", 0.0273, 0.25, 0.1749], ["Mn", "4c", 0.1452, 0.25, 0.5599], ["Ge", "4c", 0.2673, 0.25, 0.8698]], "relaxed_in": "r²SCAN", "before_relaxation": {"source": "a calculated one from the Open Quantum Materials Database", "space_group": "Pnma", "cell": {"a": 6.605, "b": 3.715, "c": 7.767}, "sites": [["Hf", "4c", 0.0325, 0.25, 0.1791], ["Mn", "4c", 0.1382, 0.25, 0.5642], ["Ge", "4c", 0.2665, 0.25, 0.8758]]}}, "values": {"formation_energy_eV_per_atom": -0.623, "energy_above_hull_meV_per_atom": 9, "cohesive_energy_eV_per_atom": 5.11, "band_gap_eV": 0.0, "states_at_fermi_level_per_eV_per_atom": 0.26, "unenhanced_sommerfeld_coefficient_mJ_per_K2_per_mol_of_atoms": 0.61, "density_g_per_cm3": 10.27, "volume_Å3_per_atom": 16.49, "magnetic_order": "antiferromagnetic", "kind_of_order_is_decided_in_this_method": true, "net_moment_μB_per_formula_unit": 0.0, "formation_energy_with_spin_orbit_eV_per_atom": -0.623, "band_gap_with_spin_orbit_eV": 0.0, "states_at_fermi_level_with_spin_orbit_per_eV_per_atom": 0.26, "dimensions_of_bonding": 3, "is_polar": false, "nearest_neighbours_Å": {"Mn–Ge": 2.51, "Hf–Ge": 2.76}, "neighbours": {"Hf": "5 Ge (2 at 2.76, 2 at 2.81 and 1 at 2.85 Å), 6 Mn (2 at 3.03, 2 at 3.05 and 2 at 3.10 Å) and 4 Hf (2 at 3.36 and 2 at 3.48 Å)", "Mn": "4 Ge (2 at 2.51, 1 at 2.54 and 1 at 2.55 Å), 2 Mn at 2.87 Å and 6 Hf (2 at 3.03, 2 at 3.05 and 2 at 3.10 Å) [distorted cuboctahedron]", "Ge": "4 Mn (2 at 2.51, 1 at 2.54 and 1 at 2.55 Å) and 5 Hf (2 at 2.76, 2 at 2.81 and 1 at 2.85 Å)"}, "shortest_distances_of_other_pairs_Å": {"Ge–Ge": 3.77}, "lowest_mixture_of_other_formulas": [{"formula": "Hf3Mn4Ge4", "space_group": "Immm", "share_of_atoms": 0.458, "formation_energy_eV_per_atom": -0.473, "structure_is_by_analogy": true}, {"formula": "Hf5Ge4", "space_group": "Pnma", "share_of_atoms": 0.375, "formation_energy_eV_per_atom": -0.763, "structure_is_from": "the Materials Project"}, {"formula": "Mn", "share_of_atoms": 0.167}], "energy_above_that_mixture_meV_per_atom": -119}, "notes_on_the_results": {"notes": ["The crystal lies 9 meV per atom above another structure of this formula, one from the Materials Project in space group P-62m. That structure has a formation energy of −0.632 eV per atom and 16.6 Å³ per atom, and is listed with 9 atoms in its primitive cell. On its own mesh of k-points, that structure's gap is zero in r²SCAN. The Materials Project or the COD lists a sample in that space group.", "The relaxed crystal is itself among the listed phases, one built by analogy with a form of ZrMnGe.", "Against the structure on which the magnetic orders were first compared, the lowest one's relaxation strains the crystal by up to 2.3% and shifts atoms by up to 0.09 Å.", "It has no gap, as the valence and conduction bands overlap, by at least 0.35 eV.", "With spin–orbit coupling it has no gap, as the valence and conduction bands overlap by at least 0.31 eV. Without it there is none, as they overlap by at least 0.35 eV. The two overlaps come from different k-points, so a change in them needn't all be the coupling's."]}, "run_times": {"relaxation_and_ground_state": ["The learned potential PET-OMat, first guess at the structure, which DFT may not use (12 atoms): 14 s on 4 vCPUs (AMD EPYC).", "r²SCAN single point (12 atoms, 54 k-points, spin-polarised): 23 s on 4 vCPUs (Intel Xeon).", "r²SCAN single point, 18 runs (spin-polarised): from 15 s (12 atoms, 250 k-points, light settings) to 69 s (24 atoms, 120 k-points, light settings) on 16 vCPUs, summing to 9.1 min.", "r²SCAN relaxation, 2 runs (12 atoms, 200 k-points, spin-polarised, 6 steps): 30 to 68 s each on 16 vCPUs (Intel Xeon).", "r²SCAN single point with band energies, 4 runs (12 atoms, 480 k-points, spin-polarised): from 27 s (bands at 22 k-points) to 2.3 min (bands at 631 k-points) on 16 vCPUs, summing to 5.2 min.", "r²SCAN single point with density of states (12 atoms, 108 k-points, 864-point k-mesh for the density of states, spin-polarised): 44 s on 16 vCPUs (Intel Xeon).", "r²SCAN+SOC single point with density of states (12 atoms, 108 k-points, 864-point k-mesh for the density of states): 3.1 min on 16 vCPUs (Intel Xeon).", "r²SCAN+SOC single point with band energies (12 atoms, 108 k-points, bands at 15 k-points): 68 s on 16 vCPUs (Intel Xeon).", "Together these used 5.6 vCPU-hours."]}}